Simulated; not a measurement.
{"series": "Ions by the loss of X from SnMe3X, in the gas", "what_changes": "the ligand X", "about": "These values are gathered from the members' own records, and the series may have further members that aren't given here. A pair of members is compared in the methods that have both. The methods disagree on it if two put it in opposite orders, each by more than any stated margin, and it's otherwise too close to tell if one is within that margin. Signs are counted likewise. A percentage is null where the mean size is within the margin. Agreement between methods doesn't show that they're right.", "quantities": [{"quantity": "the threshold at 0 K of dissociative attachment, with the electron on what is lost, in eV", "methods_and_checks": ["A threshold is the least energy that an electron has to bring for the parts at rest, with no barrier or resonance calculated, and a negative one means that the step gives out energy. Single points in PySCF, in a triple-zeta basis with diffuse functions (quadruple zeta for CCSD(T)), on ωB97X-D3(BJ) structures, with a shared spin–orbit shift and, unless the value is vertical, zero-point energy. A member may never have been made. Each ion has the lowest form that any start reached. Other isomers weren't searched for, and may lie lower. Thresholds of attachment aren't checked against measurements."], "members": [{"member": "e⁻ + SnCpMe3 → SnMe3 + Cp⁻ (X = Cp)", "ωB97M-V": 0.66, "PBE0-D3(BJ)": 0.66, "r²SCAN-D4": 0.57, "B2GP-PLYP-D3(BJ)": 0.73}, {"member": "e⁻ + Sn(allyl)Me3 → SnMe3 + allyl⁻ (X = allyl, allyl)", "ωB97M-V": 1.86, "PBE0-D3(BJ)": 1.82, "r²SCAN-D4": 1.68, "B2GP-PLYP-D3(BJ)": 1.9, "CCSD(T)": 1.95}, {"member": "e⁻ + SnHMe3 → SnMe3 + H⁻ (X = H)", "ωB97M-V": 2.48, "PBE0-D3(BJ)": 2.54, "r²SCAN-D4": 2.44, "B2GP-PLYP-D3(BJ)": 2.65, "CCSD(T)": 2.55}, {"member": "e⁻ + SnMe4 → SnMe3 + CH3⁻ (X = Me)", "ωB97M-V": 2.95, "PBE0-D3(BJ)": 2.97, "r²SCAN-D4": 2.83, "B2GP-PLYP-D3(BJ)": 2.98, "CCSD(T)": 2.96}, {"member": "e⁻ + SnMe3Et → SnMe3 + C2H5⁻ (X = Et)", "ωB97M-V": 3.04, "PBE0-D3(BJ)": 3.06, "r²SCAN-D4": 2.92, "B2GP-PLYP-D3(BJ)": 3.1, "CCSD(T)": 3.08}, {"member": "e⁻ + SnMe3(iPr) → SnMe3 + iPr⁻ (X = iPr, isopropyl)", "ωB97M-V": 2.94, "PBE0-D3(BJ)": 2.91, "r²SCAN-D4": 2.73, "B2GP-PLYP-D3(BJ)": 2.99, "CCSD(T)": 2.97}, {"member": "e⁻ + SnMe3(tBu) → SnMe3 + tBu⁻ (X = tBu, tert-butyl)", "ωB97M-V": 2.73, "PBE0-D3(BJ)": 2.66, "r²SCAN-D4": 2.45, "B2GP-PLYP-D3(BJ)": 2.75}, {"member": "e⁻ + SnMe3(CH2tBu) → SnMe3 + CH2tBu⁻ (X = CH2tBu, neopentyl)", "ωB97M-V": 2.79, "PBE0-D3(BJ)": 2.8, "r²SCAN-D4": 2.62, "B2GP-PLYP-D3(BJ)": 2.85}, {"member": "e⁻ + SnMe3(CH2SiMe3) → SnMe3 + CH2SiMe3⁻ (X = CH2SiMe3, trimethylsilylmethyl)", "ωB97M-V": 2.18, "PBE0-D3(BJ)": 2.22, "r²SCAN-D4": 2.04, "B2GP-PLYP-D3(BJ)": 2.25}, {"member": "e⁻ + SnMe3(CH2Ph) → SnMe3 + CH2Ph⁻ (X = CH2Ph, benzyl)", "ωB97M-V": 1.68, "PBE0-D3(BJ)": 1.61, "r²SCAN-D4": 1.43, "B2GP-PLYP-D3(BJ)": 1.72}, {"member": "e⁻ + SnMe3(CF3) → SnMe3 + CF3⁻ (X = CF3, trifluoromethyl)", "ωB97M-V": 1.29, "PBE0-D3(BJ)": 1.39, "r²SCAN-D4": 1.28, "B2GP-PLYP-D3(BJ)": 1.35}, {"member": "e⁻ + SnMe3(vinyl) → SnMe3 + C2H3⁻ (X = vinyl, vinyl)", "ωB97M-V": 2.61, "PBE0-D3(BJ)": 2.68, "r²SCAN-D4": 2.55, "B2GP-PLYP-D3(BJ)": 2.72, "CCSD(T)": 2.7}, {"member": "e⁻ + SnMe3Ph → SnMe3 + Ph⁻ (X = Ph)", "ωB97M-V": 2.31, "PBE0-D3(BJ)": 2.38, "r²SCAN-D4": 2.24, "B2GP-PLYP-D3(BJ)": 2.44}, {"member": "e⁻ + SnMe3(SiH3) → SnMe3 + SiH3⁻ (X = SiH3, silyl)", "ωB97M-V": 1.44, "PBE0-D3(BJ)": 1.5, "r²SCAN-D4": 1.39, "B2GP-PLYP-D3(BJ)": 1.64, "CCSD(T)": 1.51}, {"member": "e⁻ + SnMe3(SiMe3) → SnMe3 + SiMe3⁻ (X = SiMe3, trimethylsilyl)", "ωB97M-V": 2.06, "PBE0-D3(BJ)": 2.15, "r²SCAN-D4": 2.01, "B2GP-PLYP-D3(BJ)": 2.21}, {"member": "e⁻ + SnMe3(SiCl3) → SnMe3 + SiCl3⁻ (X = SiCl3, trichlorosilyl)", "ωB97M-V": 0.03, "PBE0-D3(BJ)": 0.16, "r²SCAN-D4": 0.08, "B2GP-PLYP-D3(BJ)": 0.23}, {"member": "e⁻ + SnMe3(GeH3) → SnMe3 + GeH3⁻ (X = GeH3, germyl)", "ωB97M-V": 1.13, "PBE0-D3(BJ)": 1.19, "r²SCAN-D4": 1.06, "B2GP-PLYP-D3(BJ)": 1.35, "CCSD(T)": 1.22}, {"member": "e⁻ + SnMe3F → SnMe3 + F⁻ (X = F)", "ωB97M-V": 2.0, "PBE0-D3(BJ)": 1.96, "r²SCAN-D4": 2.0, "B2GP-PLYP-D3(BJ)": 1.95, "CCSD(T)": 2.05}, {"member": "e⁻ + SnMe3Cl → SnMe3 + Cl⁻ (X = Cl)", "ωB97M-V": 0.7, "PBE0-D3(BJ)": 0.71, "r²SCAN-D4": 0.65, "B2GP-PLYP-D3(BJ)": 0.73, "CCSD(T)": 0.75}, {"member": "e⁻ + SnMe3Br → SnMe3 + Br⁻ (X = Br)", "ωB97M-V": 0.42, "PBE0-D3(BJ)": 0.44, "r²SCAN-D4": 0.36, "B2GP-PLYP-D3(BJ)": 0.48, "CCSD(T)": 0.45}, {"member": "e⁻ + SnMe3I → SnMe3 + I⁻ (X = I)", "ωB97M-V": 0.07, "PBE0-D3(BJ)": 0.11, "r²SCAN-D4": 0.0, "B2GP-PLYP-D3(BJ)": 0.2, "CCSD(T)": 0.1}, {"member": "e⁻ + SnMe3(NCO) → SnMe3 + NCO⁻ (X = NCO, isocyanato)", "ωB97M-V": 0.7, "PBE0-D3(BJ)": 0.72, "r²SCAN-D4": 0.67, "B2GP-PLYP-D3(BJ)": 0.73, "CCSD(T)": 0.7}, {"member": "e⁻ + SnMe3(NH2) → SnMe3 + NH2⁻ (X = NH2, amido)", "ωB97M-V": 2.64, "PBE0-D3(BJ)": 2.64, "r²SCAN-D4": 2.54, "B2GP-PLYP-D3(BJ)": 2.63, "CCSD(T)": 2.63}, {"member": "e⁻ + SnMe3(NHMe) → SnMe3 + NHMe⁻ (X = NHMe, methylamido)", "ωB97M-V": 2.58, "PBE0-D3(BJ)": 2.55, "r²SCAN-D4": 2.44, "B2GP-PLYP-D3(BJ)": 2.61, "CCSD(T)": 2.62}, {"member": "e⁻ + SnMe3(NHtBu) → SnMe3 + NHtBu⁻ (X = NHtBu, tert-butylamido)", "ωB97M-V": 2.34, "PBE0-D3(BJ)": 2.31, "r²SCAN-D4": 2.15, "B2GP-PLYP-D3(BJ)": 2.36}, {"member": "e⁻ + SnMe3(NMe2) → SnMe3 + NMe2⁻ (X = NMe2, dimethylamido)", "ωB97M-V": 2.24, "PBE0-D3(BJ)": 2.17, "r²SCAN-D4": 2.02, "B2GP-PLYP-D3(BJ)": 2.29, "CCSD(T)": 2.32}, {"member": "e⁻ + SnMe3(NEt2) → SnMe3 + NEt2⁻ (X = NEt2, diethylamido)", "ωB97M-V": 2.04, "PBE0-D3(BJ)": 1.96, "r²SCAN-D4": 1.79, "B2GP-PLYP-D3(BJ)": 2.08}, {"member": "e⁻ + SnMe3(NiPr2) → SnMe3 + NiPr2⁻ (X = NiPr2, diisopropylamido)", "ωB97M-V": 1.95, "PBE0-D3(BJ)": 1.88, "r²SCAN-D4": 1.69, "B2GP-PLYP-D3(BJ)": 1.99}, {"member": "e⁻ + SnMe3(NC4H8) → SnMe3 + NC4H8⁻ (X = NC4H8, pyrrolidino)", "ωB97M-V": 2.2, "PBE0-D3(BJ)": 2.12, "r²SCAN-D4": 1.94, "B2GP-PLYP-D3(BJ)": 2.22}, {"member": "e⁻ + SnMe3(NSi2H6) → SnMe3 + NSi2H6⁻ (X = NSi2H6, disilylamido)", "ωB97M-V": 0.8, "PBE0-D3(BJ)": 0.78, "r²SCAN-D4": 0.62, "B2GP-PLYP-D3(BJ)": 0.95, "CCSD(T)": 0.87}, {"member": "e⁻ + SnMe3(OH) → SnMe3 + OH⁻ (X = OH, hydroxo)", "ωB97M-V": 2.38, "PBE0-D3(BJ)": 2.36, "r²SCAN-D4": 2.32, "B2GP-PLYP-D3(BJ)": 2.33, "CCSD(T)": 2.38}, {"member": "e⁻ + SnMe3(OMe) → SnMe3 + OCH3⁻ (X = OMe, methoxo)", "ωB97M-V": 2.01, "PBE0-D3(BJ)": 1.93, "r²SCAN-D4": 1.87, "B2GP-PLYP-D3(BJ)": 2.03, "CCSD(T)": 2.08}, {"member": "e⁻ + SnMe3(OiPr) → SnMe3 + OiPr⁻ (X = OiPr, isopropoxo)", "ωB97M-V": 1.85, "PBE0-D3(BJ)": 1.76, "r²SCAN-D4": 1.67, "B2GP-PLYP-D3(BJ)": 1.86}, {"member": "e⁻ + SnMe3(OCH2CF3) → SnMe3 + OCH2CF3⁻ (X = OCH2CF3, 2,2,2-trifluoroethoxo)", "ωB97M-V": 1.3, "PBE0-D3(BJ)": 1.22, "r²SCAN-D4": 1.16, "B2GP-PLYP-D3(BJ)": 1.32}, {"member": "e⁻ + SnMe3(OPh) → SnMe3 + OPh⁻ (X = OPh, phenoxo)", "ωB97M-V": 0.75, "PBE0-D3(BJ)": 0.66, "r²SCAN-D4": 0.6, "B2GP-PLYP-D3(BJ)": 0.77}, {"member": "e⁻ + SnMe3(OSiH3) → SnMe3 + SiH3O⁻ (X = OSiH3, siloxo)", "ωB97M-V": 1.2, "PBE0-D3(BJ)": 1.16, "r²SCAN-D4": 1.08, "B2GP-PLYP-D3(BJ)": 1.27, "CCSD(T)": 1.26}, {"member": "e⁻ + SnMe3(OSiMe3) → SnMe3 + OSiMe3⁻ (X = OSiMe3, trimethylsiloxo)", "ωB97M-V": 1.45, "PBE0-D3(BJ)": 1.43, "r²SCAN-D4": 1.33, "B2GP-PLYP-D3(BJ)": 1.49}, {"member": "e⁻ + SnMe3(SMe) → SnMe3 + SMe⁻ (X = SMe, methanethiolato)", "ωB97M-V": 1.28, "PBE0-D3(BJ)": 1.34, "r²SCAN-D4": 1.23, "B2GP-PLYP-D3(BJ)": 1.37, "CCSD(T)": 1.33}, {"member": "e⁻ + SnMe3(O2CH) → SnMe3 + O2CH⁻ (X = O2CH, formato)", "ωB97M-V": 0.83, "PBE0-D3(BJ)": 0.74, "r²SCAN-D4": 0.73, "B2GP-PLYP-D3(BJ)": 0.82, "CCSD(T)": 0.87}, {"member": "e⁻ + SnMe3(OAc) → SnMe3 + OAc⁻ (X = OAc, acetato)", "ωB97M-V": 0.99, "PBE0-D3(BJ)": 0.91, "r²SCAN-D4": 0.9, "B2GP-PLYP-D3(BJ)": 0.99}, {"member": "e⁻ + SnMe3(acac) → SnMe3 + acac⁻ (X = acac, acetylacetonato)", "ωB97M-V": 0.56, "PBE0-D3(BJ)": 0.46, "r²SCAN-D4": 0.45, "B2GP-PLYP-D3(BJ)": 0.58}, {"member": "e⁻ + SnMe3(Me-amd) → SnMe3 + Me-amd⁻ (X = Me-amd, N,N'-dimethylacetamidinato)", "ωB97M-V": 1.46, "PBE0-D3(BJ)": 1.42, "r²SCAN-D4": 1.3, "B2GP-PLYP-D3(BJ)": 1.51}, {"member": "e⁻ + SnMe3(dmae) → SnMe3 + dmae⁻ (X = dmae, 2-dimethylaminoethoxo)", "ωB97M-V": 1.89, "PBE0-D3(BJ)": 1.77, "r²SCAN-D4": 1.67, "B2GP-PLYP-D3(BJ)": 1.91}, {"member": "e⁻ + SnMe3(dmp) → SnMe3 + dmp⁻ (X = dmp, 3-dimethylaminopropyl)", "ωB97M-V": 2.91, "PBE0-D3(BJ)": 2.91, "r²SCAN-D4": 2.73, "B2GP-PLYP-D3(BJ)": 2.98}], "agreement": {"margin": 0.05, "all methods": {"on_each_member's_sign": {"agree": 42, "disagree": 0, "too_close_to_tell": 2}, "on_each_pair's_order": {"agree": 874, "disagree": 9, "too_close_to_tell": 63}}, "PBE0-D3(BJ) against ωB97M-V": {"on_each_member's_sign": {"agree": 43, "disagree": 0, "too_close_to_tell": 1}, "on_each_pair's_order": {"agree": 898, "disagree": 0, "too_close_to_tell": 48}, "mean_difference": -0.0136, "mean_absolute_difference_as_percent_of_the_mean_size": 3.1, "mean_absolute_difference_in_changes_between_members_as_percent_of_their_mean_size": 7.4}, "r²SCAN-D4 against ωB97M-V": {"on_each_member's_sign": {"agree": 42, "disagree": 0, "too_close_to_tell": 2}, "on_each_pair's_order": {"agree": 890, "disagree": 4, "too_close_to_tell": 52}, "mean_difference": -0.125, "mean_absolute_difference_as_percent_of_the_mean_size": 7.4, "mean_absolute_difference_in_changes_between_members_as_percent_of_their_mean_size": 9.3}, "B2GP-PLYP-D3(BJ) against ωB97M-V": {"on_each_member's_sign": {"agree": 43, "disagree": 0, "too_close_to_tell": 1}, "on_each_pair's_order": {"agree": 894, "disagree": 2, "too_close_to_tell": 50}, "mean_difference": 0.0589, "mean_absolute_difference_as_percent_of_the_mean_size": 3.7, "mean_absolute_difference_in_changes_between_members_as_percent_of_their_mean_size": 6.9}, "CCSD(T) against ωB97M-V": {"on_each_member's_sign": {"agree": 22, "disagree": 0}, "on_each_pair's_order": {"agree": 223, "disagree": 0, "too_close_to_tell": 8}, "mean_difference": 0.0477, "mean_absolute_difference_as_percent_of_the_mean_size": 2.8, "mean_absolute_difference_in_changes_between_members_as_percent_of_their_mean_size": 3.3}}}, {"quantity": "the threshold at 0 K of dissociative ionisation, in eV", "methods_and_checks": ["A threshold is the least energy that an electron has to bring for the parts at rest, with no barrier or resonance calculated, and a negative one means that the step gives out energy. Single points in PySCF, in a triple-zeta basis with diffuse functions (quadruple zeta for CCSD(T)), on ωB97X-D3(BJ) structures, with a shared spin–orbit shift and, unless the value is vertical, zero-point energy. A member may never have been made. Each ion has the lowest form that any start reached. Other isomers weren't searched for, and may lie lower. The check that follows covers only the members that are marked as within it. On 16 measured thresholds of dissociative ionisation (of halomethanes, three hydrides and three carbonyls), ωB97M-V is off by a mean of 0.25 eV (2.1%), which passes the limit of 3% that was set beforehand, as do its trends."], "members": [{"member": "e⁻ + SnCpMe3 → SnMe3⁺ + Cp + 2 e⁻ (X = Cp)", "ωB97M-V": 8.74, "PBE0-D3(BJ)": 8.69, "r²SCAN-D4": 8.66, "B2GP-PLYP-D3(BJ)": 8.85}, {"member": "e⁻ + Sn(allyl)Me3 → SnMe3⁺ + allyl + 2 e⁻ (X = allyl, allyl)", "ωB97M-V": 8.64, "PBE0-D3(BJ)": 8.52, "r²SCAN-D4": 8.41, "B2GP-PLYP-D3(BJ)": 8.66, "CCSD(T)": 8.79}, {"member": "e⁻ + SnHMe3 → SnMe3⁺ + H + 2 e⁻ (X = H)", "ωB97M-V": 9.55, "PBE0-D3(BJ)": 9.42, "r²SCAN-D4": 9.52, "B2GP-PLYP-D3(BJ)": 9.45, "CCSD(T)": 9.63}, {"member": "e⁻ + SnMe4 → SnMe3⁺ + CH3 + 2 e⁻ (X = Me)", "ωB97M-V": 9.3, "PBE0-D3(BJ)": 9.19, "r²SCAN-D4": 9.1, "B2GP-PLYP-D3(BJ)": 9.22, "CCSD(T)": 9.38}, {"member": "e⁻ + SnMe3Et → SnMe3⁺ + C2H5 + 2 e⁻ (X = Et)", "ωB97M-V": 9.1, "PBE0-D3(BJ)": 8.97, "r²SCAN-D4": 8.88, "B2GP-PLYP-D3(BJ)": 9.05, "CCSD(T)": 9.21}, {"member": "e⁻ + SnMe3(iPr) → SnMe3⁺ + iPr + 2 e⁻ (X = iPr, isopropyl)", "ωB97M-V": 8.95, "PBE0-D3(BJ)": 8.8, "r²SCAN-D4": 8.71, "B2GP-PLYP-D3(BJ)": 8.93, "CCSD(T)": 9.1}, {"member": "e⁻ + SnMe3(tBu) → SnMe3⁺ + tBu + 2 e⁻ (X = tBu, tert-butyl)", "ωB97M-V": 8.89, "PBE0-D3(BJ)": 8.71, "r²SCAN-D4": 8.62, "B2GP-PLYP-D3(BJ)": 8.9}, {"member": "e⁻ + SnMe3(CH2tBu) → SnMe3⁺ + CH2tBu + 2 e⁻ (X = CH2tBu, neopentyl)", "ωB97M-V": 9.21, "PBE0-D3(BJ)": 9.06, "r²SCAN-D4": 8.97, "B2GP-PLYP-D3(BJ)": 9.17}, {"member": "e⁻ + SnMe3(CH2SiMe3) → SnMe3⁺ + CH2SiMe3 + 2 e⁻ (X = CH2SiMe3, trimethylsilylmethyl)", "ωB97M-V": 9.35, "PBE0-D3(BJ)": 9.23, "r²SCAN-D4": 9.13, "B2GP-PLYP-D3(BJ)": 9.33}, {"member": "e⁻ + SnMe3(CH2Ph) → SnMe3⁺ + CH2Ph + 2 e⁻ (X = CH2Ph, benzyl)", "note": "In the reference determinant of B2GP-PLYP-D3(BJ), CH2Ph is a mixture of spins (⟨S²⟩ is 0.95, against 0.75 for a pure doublet), which makes B2GP-PLYP-D3(BJ) less sure.", "ωB97M-V": 8.85, "PBE0-D3(BJ)": 8.72, "r²SCAN-D4": 8.62, "B2GP-PLYP-D3(BJ)": 8.99}, {"member": "e⁻ + SnMe3(CF3) → SnMe3⁺ + CF3 + 2 e⁻ (X = CF3, trifluoromethyl)", "ωB97M-V": 9.43, "PBE0-D3(BJ)": 9.18, "r²SCAN-D4": 9.19, "B2GP-PLYP-D3(BJ)": 9.3}, {"member": "e⁻ + SnMe3(vinyl) → SnMe3⁺ + C2H3 + 2 e⁻ (X = vinyl, vinyl)", "ωB97M-V": 9.62, "PBE0-D3(BJ)": 9.49, "r²SCAN-D4": 9.41, "B2GP-PLYP-D3(BJ)": 9.61, "CCSD(T)": 9.73}, {"member": "e⁻ + SnMe3Ph → SnMe3⁺ + Ph + 2 e⁻ (X = Ph)", "ωB97M-V": 9.74, "PBE0-D3(BJ)": 9.59, "r²SCAN-D4": 9.5, "B2GP-PLYP-D3(BJ)": 9.79}, {"member": "e⁻ + SnMe3(SiH3) → SnMe3⁺ + SiH3 + 2 e⁻ (X = SiH3, silyl)", "ωB97M-V": 9.19, "PBE0-D3(BJ)": 9.11, "r²SCAN-D4": 9.06, "B2GP-PLYP-D3(BJ)": 9.17, "CCSD(T)": 9.25}, {"member": "e⁻ + SnMe3(SiMe3) → SnMe3⁺ + SiMe3 + 2 e⁻ (X = SiMe3, trimethylsilyl)", "ωB97M-V": 9.28, "PBE0-D3(BJ)": 9.16, "r²SCAN-D4": 9.1, "B2GP-PLYP-D3(BJ)": 9.27}, {"member": "e⁻ + SnMe3(SiCl3) → SnMe3⁺ + SiCl3 + 2 e⁻ (X = SiCl3, trichlorosilyl)", "ωB97M-V": 9.35, "PBE0-D3(BJ)": 9.25, "r²SCAN-D4": 9.17, "B2GP-PLYP-D3(BJ)": 9.37}, {"member": "e⁻ + SnMe3(GeH3) → SnMe3⁺ + GeH3 + 2 e⁻ (X = GeH3, germyl)", "ωB97M-V": 9.06, "PBE0-D3(BJ)": 9.06, "r²SCAN-D4": 9.04, "B2GP-PLYP-D3(BJ)": 9.16, "CCSD(T)": 9.19}, {"member": "e⁻ + SnMe3F → SnMe3⁺ + F + 2 e⁻ (X = F)", "ωB97M-V": 11.64, "PBE0-D3(BJ)": 11.48, "r²SCAN-D4": 11.68, "B2GP-PLYP-D3(BJ)": 11.59, "CCSD(T)": 11.75}, {"member": "e⁻ + SnMe3Cl → SnMe3⁺ + Cl + 2 e⁻ (X = Cl)", "ωB97M-V": 10.59, "PBE0-D3(BJ)": 10.52, "r²SCAN-D4": 10.62, "B2GP-PLYP-D3(BJ)": 10.53, "CCSD(T)": 10.63}, {"member": "e⁻ + SnMe3Br → SnMe3⁺ + Br + 2 e⁻ (X = Br)", "ωB97M-V": 9.95, "PBE0-D3(BJ)": 9.99, "r²SCAN-D4": 10.09, "B2GP-PLYP-D3(BJ)": 10.01, "CCSD(T)": 10.07}, {"member": "e⁻ + SnMe3I → SnMe3⁺ + I + 2 e⁻ (X = I)", "ωB97M-V": 9.3, "PBE0-D3(BJ)": 9.37, "r²SCAN-D4": 9.41, "B2GP-PLYP-D3(BJ)": 9.4, "CCSD(T)": 9.4}, {"member": "e⁻ + SnMe3(NCO) → SnMe3⁺ + NCO + 2 e⁻ (X = NCO, isocyanato)", "ωB97M-V": 10.49, "PBE0-D3(BJ)": 10.43, "r²SCAN-D4": 10.42, "B2GP-PLYP-D3(BJ)": 10.62, "CCSD(T)": 10.64}, {"member": "e⁻ + SnMe3(NH2) → SnMe3⁺ + NH2 + 2 e⁻ (X = NH2, amido)", "ωB97M-V": 9.61, "PBE0-D3(BJ)": 9.48, "r²SCAN-D4": 9.47, "B2GP-PLYP-D3(BJ)": 9.56, "CCSD(T)": 9.71}, {"member": "e⁻ + SnMe3(NHMe) → SnMe3⁺ + NHMe + 2 e⁻ (X = NHMe, methylamido)", "ωB97M-V": 9.27, "PBE0-D3(BJ)": 9.12, "r²SCAN-D4": 9.09, "B2GP-PLYP-D3(BJ)": 9.26, "CCSD(T)": 9.41}, {"member": "e⁻ + SnMe3(NHtBu) → SnMe3⁺ + NHtBu + 2 e⁻ (X = NHtBu, tert-butylamido)", "ωB97M-V": 9.38, "PBE0-D3(BJ)": 9.21, "r²SCAN-D4": 9.18, "B2GP-PLYP-D3(BJ)": 9.38}, {"member": "e⁻ + SnMe3(NMe2) → SnMe3⁺ + NMe2 + 2 e⁻ (X = NMe2, dimethylamido)", "ωB97M-V": 9.01, "PBE0-D3(BJ)": 8.86, "r²SCAN-D4": 8.82, "B2GP-PLYP-D3(BJ)": 9.04, "CCSD(T)": 9.19}, {"member": "e⁻ + SnMe3(NEt2) → SnMe3⁺ + NEt2 + 2 e⁻ (X = NEt2, diethylamido)", "ωB97M-V": 9.0, "PBE0-D3(BJ)": 8.83, "r²SCAN-D4": 8.79, "B2GP-PLYP-D3(BJ)": 9.04}, {"member": "e⁻ + SnMe3(NiPr2) → SnMe3⁺ + NiPr2 + 2 e⁻ (X = NiPr2, diisopropylamido)", "ωB97M-V": 8.99, "PBE0-D3(BJ)": 8.81, "r²SCAN-D4": 8.74, "B2GP-PLYP-D3(BJ)": 9.01}, {"member": "e⁻ + SnMe3(NC4H8) → SnMe3⁺ + NC4H8 + 2 e⁻ (X = NC4H8, pyrrolidino)", "ωB97M-V": 9.0, "PBE0-D3(BJ)": 8.83, "r²SCAN-D4": 8.78, "B2GP-PLYP-D3(BJ)": 9.04}, {"member": "e⁻ + SnMe3(NSi2H6) → SnMe3⁺ + NSi2H6 + 2 e⁻ (X = NSi2H6, disilylamido)", "ωB97M-V": 10.07, "PBE0-D3(BJ)": 9.93, "r²SCAN-D4": 9.88, "B2GP-PLYP-D3(BJ)": 10.18, "CCSD(T)": 10.27}, {"member": "e⁻ + SnMe3(OH) → SnMe3⁺ + OH + 2 e⁻ (X = OH, hydroxo)", "ωB97M-V": 10.38, "PBE0-D3(BJ)": 10.23, "r²SCAN-D4": 10.34, "B2GP-PLYP-D3(BJ)": 10.36, "CCSD(T)": 10.52}, {"member": "e⁻ + SnMe3(OMe) → SnMe3⁺ + OCH3 + 2 e⁻ (X = OMe, methoxo)", "ωB97M-V": 9.77, "PBE0-D3(BJ)": 9.6, "r²SCAN-D4": 9.66, "B2GP-PLYP-D3(BJ)": 9.82, "CCSD(T)": 9.99}, {"member": "e⁻ + SnMe3(OiPr) → SnMe3⁺ + OiPr + 2 e⁻ (X = OiPr, isopropoxo)", "ωB97M-V": 9.87, "PBE0-D3(BJ)": 9.68, "r²SCAN-D4": 9.74, "B2GP-PLYP-D3(BJ)": 9.93}, {"member": "e⁻ + SnMe3(OCH2CF3) → SnMe3⁺ + OCH2CF3 + 2 e⁻ (X = OCH2CF3, 2,2,2-trifluoroethoxo)", "ωB97M-V": 10.06, "PBE0-D3(BJ)": 9.85, "r²SCAN-D4": 9.93, "B2GP-PLYP-D3(BJ)": 10.1}, {"member": "e⁻ + SnMe3(OPh) → SnMe3⁺ + OPh + 2 e⁻ (X = OPh, phenoxo)", "note": "In the reference determinant of B2GP-PLYP-D3(BJ), OPh is a mixture of spins (⟨S²⟩ is 0.97, against 0.75 for a pure doublet), which makes B2GP-PLYP-D3(BJ) less sure.", "ωB97M-V": 9.25, "PBE0-D3(BJ)": 9.11, "r²SCAN-D4": 9.15, "B2GP-PLYP-D3(BJ)": 9.46}, {"member": "e⁻ + SnMe3(OSiH3) → SnMe3⁺ + SiH3O + 2 e⁻ (X = OSiH3, siloxo)", "ωB97M-V": 10.67, "PBE0-D3(BJ)": 10.5, "r²SCAN-D4": 10.56, "B2GP-PLYP-D3(BJ)": 10.76, "CCSD(T)": 10.88}, {"member": "e⁻ + SnMe3(OSiMe3) → SnMe3⁺ + OSiMe3 + 2 e⁻ (X = OSiMe3, trimethylsiloxo)", "ωB97M-V": 10.64, "PBE0-D3(BJ)": 10.46, "r²SCAN-D4": 10.51, "B2GP-PLYP-D3(BJ)": 10.74}, {"member": "e⁻ + SnMe3(SMe) → SnMe3⁺ + SMe + 2 e⁻ (X = SMe, methanethiolato)", "ωB97M-V": 9.38, "PBE0-D3(BJ)": 9.32, "r²SCAN-D4": 9.33, "B2GP-PLYP-D3(BJ)": 9.39, "CCSD(T)": 9.49}, {"member": "e⁻ + SnMe3(O2CH) → SnMe3⁺ + O2CH + 2 e⁻ (X = O2CH, formato)", "ωB97M-V": 10.62, "PBE0-D3(BJ)": 10.37, "r²SCAN-D4": 10.33, "B2GP-PLYP-D3(BJ)": 10.72, "CCSD(T)": 10.81}, {"member": "e⁻ + SnMe3(OAc) → SnMe3⁺ + OAc + 2 e⁻ (X = OAc, acetato)", "ωB97M-V": 10.52, "PBE0-D3(BJ)": 10.22, "r²SCAN-D4": 10.17, "B2GP-PLYP-D3(BJ)": 10.44}, {"member": "e⁻ + SnMe3(acac) → SnMe3⁺ + acac + 2 e⁻ (X = acac, acetylacetonato)", "ωB97M-V": 9.58, "PBE0-D3(BJ)": 9.44, "r²SCAN-D4": 9.56, "B2GP-PLYP-D3(BJ)": 9.67}, {"member": "e⁻ + SnMe3(Me-amd) → SnMe3⁺ + Me-amd + 2 e⁻ (X = Me-amd, N,N'-dimethylacetamidinato)", "ωB97M-V": 9.45, "PBE0-D3(BJ)": 9.29, "r²SCAN-D4": 9.27, "B2GP-PLYP-D3(BJ)": 9.58}, {"member": "e⁻ + SnMe3(dmae) → SnMe3⁺ + dmae + 2 e⁻ (X = dmae, 2-dimethylaminoethoxo)", "ωB97M-V": 9.93, "PBE0-D3(BJ)": 9.63, "r²SCAN-D4": 9.57, "B2GP-PLYP-D3(BJ)": 10.02}, {"member": "e⁻ + SnMe3(dmp) → SnMe3⁺ + dmp + 2 e⁻ (X = dmp, 3-dimethylaminopropyl)", "ωB97M-V": 9.25, "PBE0-D3(BJ)": 9.09, "r²SCAN-D4": 9.0, "B2GP-PLYP-D3(BJ)": 9.22}], "agreement": {"margin": 0.05, "all methods": {"on_each_member's_sign": {"agree": 44, "disagree": 0}, "on_each_pair's_order": {"agree": 821, "disagree": 29, "too_close_to_tell": 96}}, "PBE0-D3(BJ) against ωB97M-V": {"on_each_member's_sign": {"agree": 44, "disagree": 0}, "on_each_pair's_order": {"agree": 858, "disagree": 7, "too_close_to_tell": 81}, "mean_difference": -0.139, "mean_absolute_difference_as_percent_of_the_mean_size": 1.5, "mean_absolute_difference_in_changes_between_members_as_percent_of_their_mean_size": 10.8}, "r²SCAN-D4 against ωB97M-V": {"on_each_member's_sign": {"agree": 44, "disagree": 0}, "on_each_pair's_order": {"agree": 851, "disagree": 16, "too_close_to_tell": 79}, "mean_difference": -0.153, "mean_absolute_difference_as_percent_of_the_mean_size": 1.7, "mean_absolute_difference_in_changes_between_members_as_percent_of_their_mean_size": 17.4}, "B2GP-PLYP-D3(BJ) against ωB97M-V": {"on_each_member's_sign": {"agree": 44, "disagree": 0}, "on_each_pair's_order": {"agree": 856, "disagree": 10, "too_close_to_tell": 80}, "mean_difference": 0.0266, "mean_absolute_difference_as_percent_of_the_mean_size": 0.6, "mean_absolute_difference_in_changes_between_members_as_percent_of_their_mean_size": 11.9}, "CCSD(T) against ωB97M-V": {"on_each_member's_sign": {"agree": 22, "disagree": 0}, "on_each_pair's_order": {"agree": 220, "disagree": 0, "too_close_to_tell": 11}, "mean_difference": 0.131, "mean_absolute_difference_as_percent_of_the_mean_size": 1.3, "mean_absolute_difference_in_changes_between_members_as_percent_of_their_mean_size": 6.7}}}, {"quantity": "the threshold at 0 K of dissociative attachment, with the electron on what remains, in eV", "methods_and_checks": ["A threshold is the least energy that an electron has to bring for the parts at rest, with no barrier or resonance calculated, and a negative one means that the step gives out energy. Single points in PySCF, in a triple-zeta basis with diffuse functions (quadruple zeta for CCSD(T)), on ωB97X-D3(BJ) structures, with a shared spin–orbit shift and, unless the value is vertical, zero-point energy. A member may never have been made. Each ion has the lowest form that any start reached. Other isomers weren't searched for, and may lie lower. Thresholds of attachment aren't checked against measurements."], "members": [{"member": "e⁻ + SnCpMe3 → SnMe3⁻ + Cp (X = Cp)", "ωB97M-V": 0.88, "PBE0-D3(BJ)": 0.92, "r²SCAN-D4": 0.74, "B2GP-PLYP-D3(BJ)": 1.0}, {"member": "e⁻ + Sn(allyl)Me3 → SnMe3⁻ + allyl (X = allyl, allyl)", "ωB97M-V": 0.78, "PBE0-D3(BJ)": 0.75, "r²SCAN-D4": 0.5, "B2GP-PLYP-D3(BJ)": 0.8, "CCSD(T)": 0.8}, {"member": "e⁻ + SnHMe3 → SnMe3⁻ + H (X = H)", "ωB97M-V": 1.69, "PBE0-D3(BJ)": 1.65, "r²SCAN-D4": 1.6, "B2GP-PLYP-D3(BJ)": 1.6, "CCSD(T)": 1.64}, {"member": "e⁻ + SnMe4 → SnMe3⁻ + CH3 (X = Me)", "ωB97M-V": 1.44, "PBE0-D3(BJ)": 1.42, "r²SCAN-D4": 1.19, "B2GP-PLYP-D3(BJ)": 1.37, "CCSD(T)": 1.39}, {"member": "e⁻ + SnMe3Et → SnMe3⁻ + C2H5 (X = Et)", "ωB97M-V": 1.23, "PBE0-D3(BJ)": 1.2, "r²SCAN-D4": 0.96, "B2GP-PLYP-D3(BJ)": 1.2, "CCSD(T)": 1.22}, {"member": "e⁻ + SnMe3(iPr) → SnMe3⁻ + iPr (X = iPr, isopropyl)", "ωB97M-V": 1.09, "PBE0-D3(BJ)": 1.03, "r²SCAN-D4": 0.8, "B2GP-PLYP-D3(BJ)": 1.08, "CCSD(T)": 1.11}, {"member": "e⁻ + SnMe3(tBu) → SnMe3⁻ + tBu (X = tBu, tert-butyl)", "ωB97M-V": 1.03, "PBE0-D3(BJ)": 0.94, "r²SCAN-D4": 0.71, "B2GP-PLYP-D3(BJ)": 1.05}, {"member": "e⁻ + SnMe3(CH2tBu) → SnMe3⁻ + CH2tBu (X = CH2tBu, neopentyl)", "ωB97M-V": 1.35, "PBE0-D3(BJ)": 1.29, "r²SCAN-D4": 1.06, "B2GP-PLYP-D3(BJ)": 1.31}, {"member": "e⁻ + SnMe3(CH2SiMe3) → SnMe3⁻ + CH2SiMe3 (X = CH2SiMe3, trimethylsilylmethyl)", "ωB97M-V": 1.49, "PBE0-D3(BJ)": 1.46, "r²SCAN-D4": 1.22, "B2GP-PLYP-D3(BJ)": 1.47}, {"member": "e⁻ + SnMe3(CH2Ph) → SnMe3⁻ + CH2Ph (X = CH2Ph, benzyl)", "note": "In the reference determinant of B2GP-PLYP-D3(BJ), CH2Ph is a mixture of spins (⟨S²⟩ is 0.95, against 0.75 for a pure doublet), which makes B2GP-PLYP-D3(BJ) less sure.", "ωB97M-V": 0.98, "PBE0-D3(BJ)": 0.96, "r²SCAN-D4": 0.71, "B2GP-PLYP-D3(BJ)": 1.13}, {"member": "e⁻ + SnMe3(CF3) → SnMe3⁻ + CF3 (X = CF3, trifluoromethyl)", "ωB97M-V": 1.57, "PBE0-D3(BJ)": 1.41, "r²SCAN-D4": 1.27, "B2GP-PLYP-D3(BJ)": 1.44}, {"member": "e⁻ + SnMe3(vinyl) → SnMe3⁻ + C2H3 (X = vinyl, vinyl)", "ωB97M-V": 1.75, "PBE0-D3(BJ)": 1.72, "r²SCAN-D4": 1.49, "B2GP-PLYP-D3(BJ)": 1.76, "CCSD(T)": 1.74}, {"member": "e⁻ + SnMe3Ph → SnMe3⁻ + Ph (X = Ph)", "ωB97M-V": 1.87, "PBE0-D3(BJ)": 1.82, "r²SCAN-D4": 1.58, "B2GP-PLYP-D3(BJ)": 1.94}, {"member": "e⁻ + SnMe3(SiH3) → SnMe3⁻ + SiH3 (X = SiH3, silyl)", "ωB97M-V": 1.33, "PBE0-D3(BJ)": 1.34, "r²SCAN-D4": 1.15, "B2GP-PLYP-D3(BJ)": 1.32, "CCSD(T)": 1.26}, {"member": "e⁻ + SnMe3(SiMe3) → SnMe3⁻ + SiMe3 (X = SiMe3, trimethylsilyl)", "ωB97M-V": 1.42, "PBE0-D3(BJ)": 1.39, "r²SCAN-D4": 1.19, "B2GP-PLYP-D3(BJ)": 1.42}, {"member": "e⁻ + SnMe3(SiCl3) → SnMe3⁻ + SiCl3 (X = SiCl3, trichlorosilyl)", "ωB97M-V": 1.49, "PBE0-D3(BJ)": 1.48, "r²SCAN-D4": 1.25, "B2GP-PLYP-D3(BJ)": 1.51}, {"member": "e⁻ + SnMe3(GeH3) → SnMe3⁻ + GeH3 (X = GeH3, germyl)", "ωB97M-V": 1.2, "PBE0-D3(BJ)": 1.29, "r²SCAN-D4": 1.13, "B2GP-PLYP-D3(BJ)": 1.31, "CCSD(T)": 1.2}, {"member": "e⁻ + SnMe3F → SnMe3⁻ + F (X = F)", "ωB97M-V": 3.78, "PBE0-D3(BJ)": 3.71, "r²SCAN-D4": 3.77, "B2GP-PLYP-D3(BJ)": 3.74, "CCSD(T)": 3.76}, {"member": "e⁻ + SnMe3Cl → SnMe3⁻ + Cl (X = Cl)", "ωB97M-V": 2.73, "PBE0-D3(BJ)": 2.76, "r²SCAN-D4": 2.71, "B2GP-PLYP-D3(BJ)": 2.68, "CCSD(T)": 2.64}, {"member": "e⁻ + SnMe3Br → SnMe3⁻ + Br (X = Br)", "ωB97M-V": 2.09, "PBE0-D3(BJ)": 2.23, "r²SCAN-D4": 2.18, "B2GP-PLYP-D3(BJ)": 2.15, "CCSD(T)": 2.08}, {"member": "e⁻ + SnMe3I → SnMe3⁻ + I (X = I)", "ωB97M-V": 1.43, "PBE0-D3(BJ)": 1.61, "r²SCAN-D4": 1.49, "B2GP-PLYP-D3(BJ)": 1.55, "CCSD(T)": 1.41}, {"member": "e⁻ + SnMe3(NCO) → SnMe3⁻ + NCO (X = NCO, isocyanato)", "ωB97M-V": 2.62, "PBE0-D3(BJ)": 2.66, "r²SCAN-D4": 2.51, "B2GP-PLYP-D3(BJ)": 2.76, "CCSD(T)": 2.65}, {"member": "e⁻ + SnMe3(NH2) → SnMe3⁻ + NH2 (X = NH2, amido)", "ωB97M-V": 1.75, "PBE0-D3(BJ)": 1.71, "r²SCAN-D4": 1.56, "B2GP-PLYP-D3(BJ)": 1.71, "CCSD(T)": 1.72}, {"member": "e⁻ + SnMe3(NHMe) → SnMe3⁻ + NHMe (X = NHMe, methylamido)", "ωB97M-V": 1.4, "PBE0-D3(BJ)": 1.35, "r²SCAN-D4": 1.17, "B2GP-PLYP-D3(BJ)": 1.41, "CCSD(T)": 1.42}, {"member": "e⁻ + SnMe3(NHtBu) → SnMe3⁻ + NHtBu (X = NHtBu, tert-butylamido)", "ωB97M-V": 1.52, "PBE0-D3(BJ)": 1.44, "r²SCAN-D4": 1.27, "B2GP-PLYP-D3(BJ)": 1.53}, {"member": "e⁻ + SnMe3(NMe2) → SnMe3⁻ + NMe2 (X = NMe2, dimethylamido)", "ωB97M-V": 1.15, "PBE0-D3(BJ)": 1.09, "r²SCAN-D4": 0.91, "B2GP-PLYP-D3(BJ)": 1.18, "CCSD(T)": 1.2}, {"member": "e⁻ + SnMe3(NEt2) → SnMe3⁻ + NEt2 (X = NEt2, diethylamido)", "ωB97M-V": 1.14, "PBE0-D3(BJ)": 1.06, "r²SCAN-D4": 0.87, "B2GP-PLYP-D3(BJ)": 1.18}, {"member": "e⁻ + SnMe3(NiPr2) → SnMe3⁻ + NiPr2 (X = NiPr2, diisopropylamido)", "ωB97M-V": 1.13, "PBE0-D3(BJ)": 1.04, "r²SCAN-D4": 0.83, "B2GP-PLYP-D3(BJ)": 1.16}, {"member": "e⁻ + SnMe3(NC4H8) → SnMe3⁻ + NC4H8 (X = NC4H8, pyrrolidino)", "ωB97M-V": 1.13, "PBE0-D3(BJ)": 1.06, "r²SCAN-D4": 0.87, "B2GP-PLYP-D3(BJ)": 1.19}, {"member": "e⁻ + SnMe3(NSi2H6) → SnMe3⁻ + NSi2H6 (X = NSi2H6, disilylamido)", "ωB97M-V": 2.21, "PBE0-D3(BJ)": 2.17, "r²SCAN-D4": 1.96, "B2GP-PLYP-D3(BJ)": 2.33, "CCSD(T)": 2.28}, {"member": "e⁻ + SnMe3(OH) → SnMe3⁻ + OH (X = OH, hydroxo)", "ωB97M-V": 2.52, "PBE0-D3(BJ)": 2.47, "r²SCAN-D4": 2.42, "B2GP-PLYP-D3(BJ)": 2.51, "CCSD(T)": 2.53}, {"member": "e⁻ + SnMe3(OMe) → SnMe3⁻ + OCH3 (X = OMe, methoxo)", "ωB97M-V": 1.91, "PBE0-D3(BJ)": 1.83, "r²SCAN-D4": 1.75, "B2GP-PLYP-D3(BJ)": 1.97, "CCSD(T)": 2.0}, {"member": "e⁻ + SnMe3(OiPr) → SnMe3⁻ + OiPr (X = OiPr, isopropoxo)", "ωB97M-V": 2.01, "PBE0-D3(BJ)": 1.92, "r²SCAN-D4": 1.83, "B2GP-PLYP-D3(BJ)": 2.07}, {"member": "e⁻ + SnMe3(OCH2CF3) → SnMe3⁻ + OCH2CF3 (X = OCH2CF3, 2,2,2-trifluoroethoxo)", "ωB97M-V": 2.2, "PBE0-D3(BJ)": 2.08, "r²SCAN-D4": 2.01, "B2GP-PLYP-D3(BJ)": 2.24}, {"member": "e⁻ + SnMe3(OPh) → SnMe3⁻ + OPh (X = OPh, phenoxo)", "note": "In the reference determinant of B2GP-PLYP-D3(BJ), OPh is a mixture of spins (⟨S²⟩ is 0.97, against 0.75 for a pure doublet), which makes B2GP-PLYP-D3(BJ) less sure.", "ωB97M-V": 1.39, "PBE0-D3(BJ)": 1.34, "r²SCAN-D4": 1.24, "B2GP-PLYP-D3(BJ)": 1.61}, {"member": "e⁻ + SnMe3(OSiH3) → SnMe3⁻ + SiH3O (X = OSiH3, siloxo)", "ωB97M-V": 2.81, "PBE0-D3(BJ)": 2.74, "r²SCAN-D4": 2.65, "B2GP-PLYP-D3(BJ)": 2.91, "CCSD(T)": 2.89}, {"member": "e⁻ + SnMe3(OSiMe3) → SnMe3⁻ + OSiMe3 (X = OSiMe3, trimethylsiloxo)", "ωB97M-V": 2.78, "PBE0-D3(BJ)": 2.7, "r²SCAN-D4": 2.59, "B2GP-PLYP-D3(BJ)": 2.89}, {"member": "e⁻ + SnMe3(SMe) → SnMe3⁻ + SMe (X = SMe, methanethiolato)", "ωB97M-V": 1.52, "PBE0-D3(BJ)": 1.56, "r²SCAN-D4": 1.42, "B2GP-PLYP-D3(BJ)": 1.53, "CCSD(T)": 1.5}, {"member": "e⁻ + SnMe3(O2CH) → SnMe3⁻ + O2CH (X = O2CH, formato)", "ωB97M-V": 2.76, "PBE0-D3(BJ)": 2.6, "r²SCAN-D4": 2.42, "B2GP-PLYP-D3(BJ)": 2.87, "CCSD(T)": 2.82}, {"member": "e⁻ + SnMe3(OAc) → SnMe3⁻ + OAc (X = OAc, acetato)", "ωB97M-V": 2.66, "PBE0-D3(BJ)": 2.45, "r²SCAN-D4": 2.25, "B2GP-PLYP-D3(BJ)": 2.59}, {"member": "e⁻ + SnMe3(acac) → SnMe3⁻ + acac (X = acac, acetylacetonato)", "ωB97M-V": 1.72, "PBE0-D3(BJ)": 1.67, "r²SCAN-D4": 1.65, "B2GP-PLYP-D3(BJ)": 1.82}, {"member": "e⁻ + SnMe3(Me-amd) → SnMe3⁻ + Me-amd (X = Me-amd, N,N'-dimethylacetamidinato)", "ωB97M-V": 1.58, "PBE0-D3(BJ)": 1.52, "r²SCAN-D4": 1.36, "B2GP-PLYP-D3(BJ)": 1.72}, {"member": "e⁻ + SnMe3(dmae) → SnMe3⁻ + dmae (X = dmae, 2-dimethylaminoethoxo)", "ωB97M-V": 2.06, "PBE0-D3(BJ)": 1.86, "r²SCAN-D4": 1.66, "B2GP-PLYP-D3(BJ)": 2.17}, {"member": "e⁻ + SnMe3(dmp) → SnMe3⁻ + dmp (X = dmp, 3-dimethylaminopropyl)", "ωB97M-V": 1.39, "PBE0-D3(BJ)": 1.32, "r²SCAN-D4": 1.09, "B2GP-PLYP-D3(BJ)": 1.36}], "agreement": {"margin": 0.05, "all methods": {"on_each_member's_sign": {"agree": 44, "disagree": 0}, "on_each_pair's_order": {"agree": 824, "disagree": 30, "too_close_to_tell": 92}}, "PBE0-D3(BJ) against ωB97M-V": {"on_each_member's_sign": {"agree": 44, "disagree": 0}, "on_each_pair's_order": {"agree": 857, "disagree": 9, "too_close_to_tell": 80}, "mean_difference": -0.0445, "mean_absolute_difference_as_percent_of_the_mean_size": 4.1, "mean_absolute_difference_in_changes_between_members_as_percent_of_their_mean_size": 11.0}, "r²SCAN-D4 against ωB97M-V": {"on_each_member's_sign": {"agree": 44, "disagree": 0}, "on_each_pair's_order": {"agree": 850, "disagree": 17, "too_close_to_tell": 79}, "mean_difference": -0.204, "mean_absolute_difference_as_percent_of_the_mean_size": 12.2, "mean_absolute_difference_in_changes_between_members_as_percent_of_their_mean_size": 17.3}, "B2GP-PLYP-D3(BJ) against ωB97M-V": {"on_each_member's_sign": {"agree": 44, "disagree": 0}, "on_each_pair's_order": {"agree": 854, "disagree": 10, "too_close_to_tell": 82}, "mean_difference": 0.0355, "mean_absolute_difference_as_percent_of_the_mean_size": 3.7, "mean_absolute_difference_in_changes_between_members_as_percent_of_their_mean_size": 12.0}, "CCSD(T) against ωB97M-V": {"on_each_member's_sign": {"agree": 22, "disagree": 0}, "on_each_pair's_order": {"agree": 220, "disagree": 0, "too_close_to_tell": 11}, "mean_difference": 0.00318, "mean_absolute_difference_as_percent_of_the_mean_size": 2.0, "mean_absolute_difference_in_changes_between_members_as_percent_of_their_mean_size": 6.6}}}]}